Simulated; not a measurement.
{"formula": "NiRh2O4", "space_group": "I4_1/amd", "property": "infrared spectrum", "method": {"name": "r²SCAN+U (U = 2.4 eV on Ni), from the harmonic vibrations at Γ and the Born charges, with those charges from Berry phases, and with the electronic permittivity in HSE06", "program": "dft", "known_error": "In our tests of r²SCAN on 200 measured infrared and Raman lines of 41 crystals, half of the frequencies were within 1.6% and nine in ten within 7%, soft ones worst, but no intensity was compared with a measurement; none of those tests was on a magnet."}, "notes": ["In our tests HSE06's electronic permittivity was 5% below the measured one in MnO, and 7 to 25% below PBEsol+U's in four oxides.", "By symmetry, the optical modes are 2A1g + 3B1g + B2g + 4Eg, seen in Raman spectra alone; 4A2u + 6Eu, seen in infrared spectra alone; and 2A1u + A2g + 2B1u + 4B2u, seen in neither.", "Only a few kinds of bond are examined in naming a mode's motion, so it may also stretch others.", "The magnetic order has less symmetry than the atoms, and the modes are averaged over its domains, so any splitting that it causes is left out.", "The lines are at their harmonic, transverse frequencies. Stability away from Γ wasn't calculated. Intensities are areas, averaged over directions and for a mole of the formula as it's written. A relative one has the largest as 100, and is null where symmetry forbids the line. Brackets give the direction of the field that is absorbed. Only the main shares of the kinetic energy are given.", "The remaining notes are on the crystal's structure and ground state.", "In our tests on oxides of divalent Mn or Ni, the gap in r²SCAN with a U was mostly too narrow, by up to 1.8 eV.", "r²SCAN+U can choose the wrong magnetic order, or give one to a crystal that really has none."], "caution": "The crystal's structure or ground state is in some doubt; see the notes after the results.", "values": {"infrared_active_lines": 10, "strongest_line_cm-1": 505, "its_intensity_km_per_mol": 2144, "total_intensity_km_per_mol": 3974, "highest_polar_longitudinal_frequency_cm-1": 641, "lines": [{"frequency_cm-1": 180, "symmetry": "Eg", "relative_intensity": null, "raman_active": true, "kinetic_energy": "Ni 95%"}, {"frequency_cm-1": 182, "symmetry": "Eu (⊥ c)", "relative_intensity": 0, "raman_active": false, "kinetic_energy": "Rh 85%"}, {"frequency_cm-1": 182, "symmetry": "B1u", "relative_intensity": null, "raman_active": false, "kinetic_energy": "Rh 87%"}, {"frequency_cm-1": 184, "symmetry": "Eu (⊥ c)", "relative_intensity": 5, "raman_active": false, "kinetic_energy": "Ni 63%, Rh 29%"}, {"frequency_cm-1": 188, "symmetry": "B1g", "relative_intensity": null, "raman_active": true, "kinetic_energy": "Ni 94%"}, {"frequency_cm-1": 194, "symmetry": "A2u (∥ c)", "relative_intensity": 2, "raman_active": false, "kinetic_energy": "Ni 64%, Rh 29%"}, {"frequency_cm-1": 283, "symmetry": "A1u", "relative_intensity": null, "raman_active": false, "kinetic_energy": "Rh 95%"}, {"frequency_cm-1": 285, "symmetry": "B2u", "relative_intensity": null, "raman_active": false, "kinetic_energy": "Rh 95%"}, {"frequency_cm-1": 303, "symmetry": "Eu (⊥ c)", "relative_intensity": 1, "raman_active": false, "kinetic_energy": "Rh 79%"}, {"frequency_cm-1": 303, "symmetry": "A2u (∥ c)", "relative_intensity": 0, "raman_active": false, "kinetic_energy": "Rh 77%, Ni 16%"}, {"frequency_cm-1": 385, "symmetry": "B2u", "relative_intensity": null, "raman_active": false, "kinetic_energy": "Rh 98%"}, {"frequency_cm-1": 411, "symmetry": "A1u", "relative_intensity": null, "raman_active": false, "kinetic_energy": "O 95%", "motion": "stretches Rh–O"}, {"frequency_cm-1": 422, "symmetry": "B2u", "relative_intensity": null, "raman_active": false, "kinetic_energy": "O 95%", "motion": "stretches Rh–O"}, {"frequency_cm-1": 461, "symmetry": "B2g", "relative_intensity": null, "raman_active": true, "kinetic_energy": "O 100%", "motion": "stretches Rh–O"}, {"frequency_cm-1": 467, "symmetry": "A1g", "relative_intensity": null, "raman_active": true, "kinetic_energy": "O 100%", "motion": "stretches Rh–O"}, {"frequency_cm-1": 470, "symmetry": "Eu (⊥ c)", "relative_intensity": 0, "raman_active": false, "kinetic_energy": "O 87%", "motion": "stretches Rh–O"}, {"frequency_cm-1": 471, "symmetry": "B1u", "relative_intensity": null, "raman_active": false, "kinetic_energy": "O 87%", "motion": "stretches Rh–O"}, {"frequency_cm-1": 476, "symmetry": "A2g", "relative_intensity": null, "raman_active": false, "kinetic_energy": "O 100%", "motion": "stretches Rh–O"}, {"frequency_cm-1": 477, "symmetry": "Eg", "relative_intensity": null, "raman_active": true, "kinetic_energy": "O 100%", "motion": "stretches Rh–O"}, {"frequency_cm-1": 501, "symmetry": "Eg", "relative_intensity": null, "raman_active": true, "kinetic_energy": "O 97%", "motion": "stretches Rh–O"}, {"frequency_cm-1": 505, "symmetry": "Eu (⊥ c)", "relative_intensity": 100, "raman_active": false, "kinetic_energy": "O 77%, Rh 23%", "motion": "stretches Rh–O"}, {"frequency_cm-1": 507, "symmetry": "B1g", "relative_intensity": null, "raman_active": true, "kinetic_energy": "O 96%", "motion": "stretches Rh–O"}, {"frequency_cm-1": 517, "symmetry": "A2u (∥ c)", "relative_intensity": 46, "raman_active": false, "kinetic_energy": "O 78%, Rh 22%", "motion": "stretches Rh–O"}, {"frequency_cm-1": 542, "symmetry": "Eg", "relative_intensity": null, "raman_active": true, "kinetic_energy": "O 98%", "motion": "stretches Rh–O and Ni–O"}, {"frequency_cm-1": 542, "symmetry": "B1g", "relative_intensity": null, "raman_active": true, "kinetic_energy": "O 98%", "motion": "stretches Rh–O and Ni–O"}, {"frequency_cm-1": 555, "symmetry": "Eu (⊥ c)", "relative_intensity": 18, "raman_active": false, "kinetic_energy": "O 90%", "motion": "stretches Rh–O and Ni–O"}, {"frequency_cm-1": 556, "symmetry": "A2u (∥ c)", "relative_intensity": 12, "raman_active": false, "kinetic_energy": "O 90%", "motion": "stretches Rh–O and Ni–O"}, {"frequency_cm-1": 595, "symmetry": "B2u", "relative_intensity": null, "raman_active": false, "kinetic_energy": "O 99%", "motion": "stretches Rh–O and Ni–O"}, {"frequency_cm-1": 611, "symmetry": "A1g", "relative_intensity": null, "raman_active": true, "kinetic_energy": "O 100%", "motion": "stretches Ni–O and Rh–O"}]}, "structure": {"origin_choice": 2, "cell": {"a": 6.007, "c": 8.57}, "sites": [["Ni", "4a", 0, 0.75, 0.125], ["Rh", "8d", 0, 0, 0.5], ["O", "16h", 0, 0.0185, 0.2613]], "relaxed_in": "r²SCAN+U (U = 2.4 eV on Ni)", "starting_structure": "a calculated one from the Materials Project"}, "ground_state": {"method": "r²SCAN+U", "program": "dft", "energy_above_hull_meV_per_atom": 50, "magnetic_order": "antiferromagnetic"}, "notes_on_the_results": {"notes": ["The Born charges, as means over directions and each element's atoms, are 2.40 for Ni, 2.95 for Rh and −2.08 for O. A line's dipole needn't follow from the mean Born charges, since their principal values run from 2.35 to 4.06 for Rh. A flat surface's strongest phonon polariton, at which the permittivity is −1, lies at 623 cm⁻¹.", "The remaining notes are on the crystal's structure and ground state.", "The crystal's structure is within 0.1 Å of space group Fd-3m.", "In its magnetic order, a distortion strains the crystal by up to 2.3% and shifts atoms by up to 0.04 Å, which is averaged out in the structure that is given."]}, "run_times": {"this_property": ["r²SCAN+U finite-difference Γ-point phonons with their ground state (28 atoms, 72 k-points, spin-polarised): 97 min on 16 vCPUs (AMD EPYC).", "r²SCAN+U single point with Berry-phase polarisation, 26 runs (28 atoms, 196 k-points, spin-polarised): 6.3 to 18 min each on 16 vCPUs, summing to 4.5 h.", "HSE06 single point (28 atoms, 30 k-points, spin-polarised): 1.7 min on 16 vCPUs (AMD EPYC).", "HSE06 DFPT permittivity and Born charges with their ground state (28 atoms, 30 k-points, spin-polarised): 1.8 h on 32 vCPUs (AMD EPYC).", "Together these used 156 vCPU-hours."]}}